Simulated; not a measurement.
{"formula": "Mn5As", "space_group": "Cmmm", "property": "optical response and colour of a metal", "method": {"name": "r²SCAN", "program": "dft", "known_error": "In our tests on 21 metals, its reflectance near 633 nm missed the measured one by 4 percentage points in the median, but by 19 to 28 in copper, TiN and AuAl₂, and in an earlier test by 38 in VN."}, "notes": ["The spectrum is that of independent particles, without local fields or spin–orbit coupling. The free electrons' damping isn't calculated, but taken as 0.1 eV. The transitions between bands are smeared by 0.1 eV, and their lifetimes, which would smooth peaks and dips, are left out.", "A reflectance is a flat surface's at normal incidence, and the colour is that of its mirror reflection in daylight. They and ε are means over polarisations. The film is free-standing and has that mean ε, and the sunlight is AM1.5G. The sphere is far smaller than the wavelength, and a value for a range is a mean over photon energy.", "These are the figures of the magnetic order that is given, and can change much with that order. The plasma energy and colour can be far off if the moments are false. Its magnetic order, with its orbitals, has less symmetry than the structure, and so adds to any difference between polarisations. Domains, or warmth, would average that part out.", "The lowest plasmon is taken as the first energy at which ε₁ rises through zero with an ε₂ under 2, or under 5 if that zero is sharp. The strongest peak of energy loss can lie far higher. Over 8 eV ε₁ often grazes zero, so the plasmon can be many eV wide, and another zero could have counted. Its energy hasn't been tested against measurement.", "The remaining notes are on the crystal's structure and ground state.", "A non-collinear magnetic order, of which none was calculated, may be lower.", "r²SCAN can give a metal moments that are too large, or that the real one lacks, and can choose the wrong order.", "r²SCAN's large moments on Mn made several metals' volumes over 5% too large in our tests."], "caution": "The crystal's structure or ground state is in some doubt; see the notes after the results.", "structure": {"cell": {"a": 3.931, "b": 11.192, "c": 3.921}, "sites": [["Mn", "2a", 0, 0, 0], ["Mn", "4i", 0, 0.3331, 0], ["Mn", "4j", 0, 0.1681, 0.5], ["As", "2c", 0.5, 0, 0.5]], "relaxed_in": "r²SCAN", "starting_structure": "a calculated one from the Alexandria database"}, "values": {"unscreened_plasma_energy_of_free_electrons_eV": 3.36, "least_unscreened_plasma_energy_over_polarisations_eV": 2.31, "polarisation_of_plasmon_and_onset": "along a", "lowest_plasmon_eV": 16.35, "interband_onset_eV": null, "reflectance_percent": {"450 nm": 48, "550 nm": 47, "633 nm": 52, "650 nm": 53}, "permittivity_at_633_nm": {"ε1": 1.2, "ε2": 19}, "interband_ε2": {"0.5 eV": 55, "0.75 eV": 34, "1 eV": 26, "1.25 eV": 25, "1.5 eV": 22, "2 eV": 18, "3 eV": 14, "5 eV": 9.3}, "colour_CIELAB": {"L*": 75, "a*": 4, "b*": 1, "C*": 4}, "sunlight_absorbed_by_an_opaque_piece_percent": 47, "daylight_through_a_10_nm_film_percent": 27, "width_of_hyperbolic_range_eV": 0.0, "absorption_of_a_small_sphere_in_water_um2_per_um3": {"400 to 700 nm": 14, "700 to 1350 nm": 5.5}, "mean_interband_ε2_from_800_to_2500_nm": 30}, "ground_state": {"method": "r²SCAN", "program": "dft", "energy_above_hull_meV_per_atom": 80, "magnetic_order": "ferrimagnetic", "kind_of_order_is_decided_in_this_method": false}, "notes_on_the_results": {"notes": ["The free electrons' plasma energy is 3.36 eV (3.8 along a, 2.3 along b and 3.7 along c). The plasmon is given for light polarised along a, where the crystal conducts best. That polarisation's ε₁ first rises through zero at 1.22 eV, but with an ε₂ of 20 that is too damped to count as a plasmon. The lowest zero that is sharp, or has little loss, is the plasmon at 16.35 eV.", "For light polarised along a, the ε₂ of the transitions between bands is already over 1 at 0.3 eV, the lowest energy that is looked at, so no onset is given. A clear window, in which it stays under 1 just above the plasmon, is looked for only where the plasmon lies under 5 eV.", "At 633 nm, by axis, ε is 4.9 + 18i along a, −0.49 + 18i along b and −0.85 + 20i along c. Depending on the polarisation, it reflects 48% along a, 53% along b and 55% along c, a contrast of 7 points.", "The absorption of a small sphere of it in water has no strong, clear peak between 0.5 and 5 eV, but rises to 57 μm² per μm³ by 5 eV. The sphere's plasmon needs ε₁ near −3.5 and a small ε₂.", "From 0.3 eV, the lowest energy that is looked at, to 1.22 eV, ε₁ is negative for one polarisation and positive for another, and that is the widest of several such stretches. But to count as hyperbolic it has to be larger in size than ε₂ in both, and no such range is 0.05 eV wide. Within that stretch it comes nearest at 0.97 eV, where ε is −7.5 + 26i along a, 9.1 + 32i along b and −2.8 + 26i along c.", "The remaining notes are on the crystal's structure and ground state.", "The magnetic order is undecided, since most of the net moment is that of Mn spins, alone or in chains or layers, on which the other spins' couplings largely cancel, and no order was obtained that differs only in that these alternate.", "In its magnetic order, a distortion shifts atoms by up to 0.07 Å, which is averaged out in the structure that is given."]}, "run_times": {"this_property": ["r²SCAN single point with independent-particle optics (6 atoms, 972 k-points, 101 bands, k·p interpolation between the k-points, spin-polarised): 7.0 min on 4 vCPUs (Intel Xeon)."]}}